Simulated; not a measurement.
{"formula": "Ta2RhB2", "space_group": "P4/mbm", "property": "electric field gradients and quadrupole couplings", "method": {"name": "r²SCAN", "program": "dft", "known_error": "In our tests on 74 crystals, 83 quadrupole couplings of various elements lay typically 10% from the measured ones, and within 25% four times in five, though small ones can be far off."}, "notes": ["The gradients are for atoms at rest. Vzz is the tensor's principal value of largest size. A coupling is the size of eQVzz/h, for the isotope's tabulated quadrupole moment Q (Stone, IAEA, INDC(NDS)-0833, 2021).", "Spin–orbit coupling is left out, which can move the gradients at and beside Ta. In our tests it moved some heavy elements' by next to nothing, and Bi's in Bi₂Se₃ by over half."], "caution": "Some of these results are doubtful; see the notes after them.", "values": {"sites": {"Ta": {"Vzz_1e21_V_per_m2": 9.44, "asymmetry": 0.57, "isotope": "181Ta", "quadrupole_coupling_size_MHz": 724, "highest_NQR_line_MHz": 150}, "Rh": {"Vzz_1e21_V_per_m2": -9.05, "asymmetry": 0.0}, "B": {"Vzz_1e21_V_per_m2": -0.29, "asymmetry": 0.26, "Vzz_axis": "along c", "isotope": "11B", "quadrupole_coupling_size_MHz": 0.281, "highest_NQR_line_MHz": 0.142}}}, "structure": {"cell": {"a": 5.77, "c": 3.546}, "sites": [["Ta", "4g", 0.1741, 0.6741, 0], ["Rh", "2b", 0, 0, 0.5], ["B", "4h", 0.3849, 0.8849, 0.5]], "relaxed_in": "r²SCAN", "starting_structure": "a calculated one from the Alexandria database"}, "ground_state": {"method": "r²SCAN", "program": "dft", "energy_above_hull_meV_per_atom": 79, "magnetic_order": "none"}, "notes_on_the_results": {"notes": ["By Löwdin's projections, B's p orbital along the axis of Vzz holds 0.96 electrons, and the two across it 0.89 each on average. These counts move charge from anions to cations, so they compare only between sites with like neighbours, and to about 0.03 electron. In our tests an imbalance of under 0.2 electron followed the gradient poorly.", "At Ta and Rh, a coarser mesh of k-points may change the gradient by up to a quarter, or by 0.04 × 10²¹ V/m² where it is small."]}, "run_times": {"this_property": ["r²SCAN single point with electric field gradients (10 atoms, 3,136 k-points): 21 s on 16 vCPUs (Intel Xeon).", "r²SCAN single point with electric field gradients (10 atoms, 1,536 k-points): 38 s on 4 vCPUs (Intel Xeon).", "r²SCAN single point (10 atoms, 720 k-points): 40 s on 4 vCPUs (Intel Xeon).", "Together these used 11 vCPU-minutes."]}}